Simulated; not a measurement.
{"formula": "Ce3Si2", "space_group": "P4/mbm", "property": "plasma frequency and Fermi velocity", "method": {"name": "r²SCAN", "program": "The DFT code and BoltzTraP2 26.3.1", "known_error": "In our tests on 28 metals, its plasma frequencies missed the measured ones by 13% in the median and were mostly too high, most of all in the magnets Fe and FeSn, at 1.7 and 2.6 times the measured."}, "notes": ["BoltzTraP2 interpolated the bands from 2190 irreducible k-points. The sums over the Fermi surface are at 300 K, without spin–orbit coupling, averaged over magnetic domains. The plasma frequency is Drude's, unscreened. All electrons are taken to have one mean free path λ, which isn't calculated. Correlations that make electrons heavier are left out.", "These are the figures of the magnetic order that is given, and can change much with that order.", "Where Ce's 4f states lie at the Fermi level, their correlation can make the real velocity and plasma frequency far lower.", "The remaining notes are on the crystal's structure and ground state.", "r²SCAN leaves the 4f electron of trivalent Ce at the Fermi level, which can make an insulator a metal. A partly filled 4f shell has several states in r²SCAN, and a calculation can end in one that is up to 0.1 eV per atom above the lowest.", "r²SCAN can give a metal moments that are too large, or that the real one lacks, and can choose the wrong order."], "caution": "The crystal's structure or ground state is in some doubt; see the notes after the results.", "values": {"plasma_frequency_eV": 1.14, "rms_fermi_velocity_1e5_m_per_s": 1.06, "resistivity_times_mean_free_path_1e-16_ohm_m2": 46.9, "lowest_plasma_frequency_eV": 0.98, "highest_plasma_frequency_eV": 1.4, "resistivity_times_mean_free_path_along_best_axis_1e-16_ohm_m2": 35.1, "resistivity_times_mean_free_path_along_worst_axis_1e-16_ohm_m2": 56.3, "spin_polarisation_of_current_percent": 1}, "structure": {"cell": {"a": 7.793, "c": 4.241}, "sites": [["Ce", "2a", 0, 0, 0], ["Ce", "4h", 0.178, 0.678, 0.5], ["Si", "4g", 0.3893, 0.8893, 0]], "relaxed_in": "r²SCAN", "starting_structure": "a calculated one from the Materials Project"}, "ground_state": {"method": "r²SCAN", "program": "dft", "energy_above_hull_meV_per_atom": 17, "magnetic_order": "ferrimagnetic", "kind_of_order_is_decided_in_this_method": false}, "notes_on_the_results": {"notes": ["The plasma frequency is 0.98 eV in the ab plane and 1.40 along c, with a root mean square of 1.14.", "The resistivity times λ is 56.3 × 10⁻¹⁶ Ω m² in the ab plane and 35.1 along c, with a harmonic mean of 46.9.", "The mean plasma frequency is 0.81 eV for the majority spin and 0.80 eV for the minority spin, which add in squares. In these sums the two spins have 0.73 and 0.41 states per eV and atom, with root-mean-square velocities of 0.93 and 1.24 × 10⁵ m/s. With one relaxation time, the current's spin polarisation is 1%, in favour of the majority spin.", "The remaining notes are on the crystal's structure and ground state.", "The magnetic order is undecided, since the lowest states are too close to rank with confidence.", "In its magnetic order, a distortion strains the crystal by up to 0.3% and shifts atoms by up to 0.02 Å, which is averaged out in the structure that is given."]}, "run_times": {"this_property": ["r²SCAN single point with band energies, 15 runs (20 atoms, 192 k-points, spin-polarised): from 7.2 min (bands at 112 k-points) to 18 min (bands at 365 k-points) on 16 vCPUs (AMD EPYC), summing to 3.0 h.", "BoltzTraP2, band interpolation and Boltzmann transport, 5 runs (20 atoms, 45 bands): from 6 s (45 irreducible k-points) to 39 s (2,190 irreducible k-points) on 4 vCPUs, summing to 70 s.", "Together these used 49 vCPU-hours."]}}